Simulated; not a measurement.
{"formula": "Sb2S3", "space_group": "Pnma", "property": "Bader charges", "method": {"name": "r²SCAN+rVV10, with Bader's analysis of the density", "program": "our DFT code", "known_error": "In our tests on over 100 crystals, our DFT code's and VASP's mean charges of an element differed by 0.01 e in the median, and by about 0.3 e at most, in perchlorates, where our DFT code's match a calculation with all the electrons."}, "notes": ["Sites are numbered by element in the order of the structure's list, and are given only where an element's atoms differ by 0.05 e or more.", "A Bader charge is not an oxidation state: in a salt it's usually smaller, and in an alloy it also counts how the atoms share the space.", "Our own script averages the atoms' charges, and gives any maximum of the density on a bond between two like atoms of a non-metal or metalloid to those atoms.", "The values leave out spin–orbit coupling.", "The remaining notes are on the crystal's structure and ground state.", "The gap in r²SCAN+rVV10 is typically 20 to 30% too narrow, by our tests."], "caution": "The crystal's structure or ground state is in some doubt; see the notes after the results.", "structure": {"cell": {"a": 11.479, "b": 3.842, "c": 11.214}, "sites": [["Sb", "4c", 0.0289, 0.25, 0.1732], ["Sb", "4c", 0.3526, 0.25, 0.965], ["S", "4c", 0.0496, 0.25, 0.6223], ["S", "4c", 0.2046, 0.25, 0.3091], ["S", "4c", 0.376, 0.25, 0.5608]], "relaxed_in": "r²SCAN+rVV10", "starting_structure": "a measured one from the Crystallography Open Database"}, "values": {"mean_charges_e": {"Sb": 1.28, "S": -0.85}, "charges_of_unlike_sites_e": {"S1": -0.88, "S2": -0.82, "S3": -0.86}, "mean_basin_volumes_Å3": {"Sb": 21.9, "S": 26.6}}, "ground_state": {"method": "r²SCAN+rVV10", "program": "our DFT code", "energy_above_hull_meV_per_atom": 0, "magnetic_order": "none"}, "notes_on_the_results": {"notes": ["The remaining notes are on the crystal's structure and ground state.", "Only estimates put some other structures of this formula higher, so one may still be lower. They rest partly on a stored DFT result in ABINIT's r²SCAN, shifted by a fit to the scale of our DFT code's r²SCAN+rVV10, and partly on a structure that a learned potential relaxed, and DFT didn't."]}, "run_times": {"this_property": ["Our DFT code, r²SCAN+rVV10 single point with Bader charges (20 atoms, 90 k-points): 18 s on 16 vCPUs (AMD EPYC)."]}}